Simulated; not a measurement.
{"film": "amorphous In–Ga–Zn oxide (In:Ga:Zn = 1:3:6)", "defect": "an oxygen vacancy", "method": "Plane-wave PAW DFT in VASP 6.6.1, with the potentials In_d, Ga_d_GW, Zn, O and H, at 450 eV, in a periodic amorphous cell of about 72 metal atoms, made self-consistent at the one k-point (¼, ¼, ¼). Each run begins with a rough one in PBEsol, which in a charged cell gives a BRMIX warning, as it starts from neutral atoms. Every run is a single point at a structure that r²SCAN relaxed in our DFT code, in a cell that a learned potential had quenched. A defect's structure is a minimum from a search about one site. It needn't be the lowest there, nor its charge the stable one. The cell has one defect for about 100 O, and a uniform background cancels any charge. Its O are matched to the perfect film's by the least movement, which also names any vacant site, and a distance from the defect is from the nearest of that site and its H. r²SCAN and LAK are meta-GGAs, and HSE06 is a screened hybrid. A quadrupole coupling, as NMR sees it, is C_Q = eQV_zz/h, where V_zz is the largest principal value in size of the electric field gradient at the nucleus, with the atoms at rest and no spin. η is that tensor's asymmetry, from 0 to 1, and near 1 the sign of C_Q means little. Q is 2.85783 for ²H, −25.58 for ¹⁷O, 772 for ¹¹⁵In, 107 for ⁷¹Ga and 122 for ⁶⁷Zn, in mb (Pyykkö, Mol. Phys. 116, 1328, 2018), the last good to 8%. The cores are frozen, so their polarisation is left out. The atoms described are any H, any hydroxyl's O, the nearest metal to any H on metal and, where electrons are trapped, the nearby metal or pair of metals whose spheres gain most s electrons in r²SCAN. Beside an H, those must also match the metals that hold the electrons in our DFT code. If that leaves no O or no metal, the most changed one is added, which is that within 4 Å whose 1s level the defect moves most, up or down. In, Ga and Zn count as bonded to O within 2.65, 2.35 and 2.5 Å, and to H within 2.45, 2.2 and 2.25, and H to O within 1.3.", "film's_making": "The film is modelled by 8 cubic, periodic and stoichiometric cells of 154 atoms, with no surface and no hydrogen of their own. A learned potential cooled each from a melt, at 10 K/ps from 1,900 to 700 K, at no pressure. r²SCAN relaxed the cells to zero pressure, though a cube keeps a shear stress of about 1 GPa, and aged them: it put a vacancy (neutral, and +2) or a proton at each O, or a hydride beside each metal atom, relaxed, undid that and relaxed again, and kept any form that was over 0.04 eV lower with no O–O or metal–metal bond. A wider search can still find lower ones. A sputtered or ALD film isn't made so, and its structure may differ.", "known_errors": "Against PySCF's r²SCAN with all electrons in 11 small molecules, the gradients at In, Ga and Zn were on average 10 to 12% too small with the usual potentials, and 2 to 4% with semicore ones, which free the next s and p shells. With either they were about 4% too small at O, and 3% too large at H. In four cells of amorphous InGaZnO₄, semicore potentials raised In's by 10%, Ga's by 9% and Zn's by 4%. No value here is corrected for that. In five defects' cells with the usual potentials, a cutoff of 600 eV or four k-points moved an element's in r²SCAN by under 1% on average. No larger cell was tried, and no second code has repeated a film.", "lab_check": "Against seven measured couplings of Zn, Ga and O in crystalline oxides and hydroxides, r²SCAN's median miss was 20%, which misses our bar of 15%, LAK's 20% and HSE06's 18%. r²SCAN's were 20 to 26% too small at three Ga, 43% at the one Zn, and up to 17% too large at three O. With semicore potentials, which we tried afterwards, its median miss was 18%. We found none at In or H, or in a film.", "series": "Quadrupole couplings: oxygen vacancies in amorphous In–Ga–Zn oxide (In:Ga:Zn = 1:3:6)", "cell": {"name": "cell 5, site 132", "atoms_with_no_defect": "In7 Ga21 Zn42 O84", "side_Å": 12.36, "film's_density_g/cm³": 5.44}, "charge": "0", "metals_about_the_vacant_site_in_the_perfect_film": "InGaZn2", "atoms_within_4_Å_of_the_defect_or_described_below,_by_their_numbers_in_this_cell,_xyz_in_Å": "the vacant site: 0.00 0.00 0.00; Zn 63: 0.09 -0.12 1.57; Zn 48: 1.02 -1.21 -0.54; In 6: 0.55 1.49 -1.54; Ga 26: -2.30 0.60 -0.21; O 82: -1.40 0.79 -1.88; O 148: -1.93 0.54 1.61; Zn 68: -1.43 -2.35 0.20; O 116: 1.56 -0.52 -2.32; O 81: 2.19 1.88 -0.27; O 109: -2.77 -1.15 -0.57; O 114: 0.12 -2.98 -0.87; O 75: 0.43 1.66 2.60; O 98: -0.27 3.22 -0.33; O 96: 0.14 -1.10 3.29; Zn 65: 1.84 2.55 1.55; O 137: 2.68 -0.97 2.15; O 117: 2.83 -2.40 -0.42; Zn 62: -2.52 -0.69 -2.67; Zn 41: -1.47 2.20 2.63; O 76: -3.25 2.21 -0.33", "nuclei": [{"nucleus": "¹⁷O of atom 82", "is": "the most changed O within 4 Å", "neighbours_(and_how_many_O_each_metal_has)": "Ga at 1.90 Å (4 O), Zn at 2.02 Å (4 O), In at 2.10 Å (5 O), Zn at 2.41 Å (5 O)", "from_the_defect_Å": 2.47, "in_the_perfect_film": "Zn at 1.97 Å (4 O), Ga at 2.02 Å (5 O), Zn at 2.10 Å (5 O), In at 2.16 Å (6 O)", "moved_from_there_Å": 0.24, "in_the_perfect_film_in_r²SCAN": {"C_Q_MHz": 4.17, "η": 0.44}, "C_Q_MHz": {"r²SCAN": 4.67, "LAK": 4.37, "HSE06": 4.89}, "η": {"r²SCAN": 0.41, "LAK": 0.42, "HSE06": 0.38}}, {"nucleus": "⁶⁷Zn of atom 48", "is": "a metal with a share of the trapped electrons", "neighbours": "O at 1.98, 2.01 and 2.16 Å; nearest metal Zn at 2.55 Å", "from_the_defect_Å": 1.67, "in_the_perfect_film": "O at 1.92, 1.95, 1.97 and 2.02 Å; nearest metal Zn at 2.96 Å", "moved_from_there_Å": 0.36, "s_electrons_gained_in_r²SCAN": 0.07, "in_the_perfect_film_in_r²SCAN": {"C_Q_MHz": 23.7, "η": 0.28}, "C_Q_MHz": {"r²SCAN": 21.1, "LAK": 21.9, "HSE06": 22.0}, "η": {"r²SCAN": 0.46, "LAK": 0.5, "HSE06": 0.51}}, {"nucleus": "⁶⁷Zn of atom 63", "is": "a metal with a share of the trapped electrons", "neighbours": "O at 1.98, 2.09 and 2.12 Å; nearest metal Zn at 2.55 Å", "from_the_defect_Å": 1.58, "in_the_perfect_film": "O at 1.90, 1.92, 1.99 and 2.08 Å; nearest metal Zn at 2.83 Å", "moved_from_there_Å": 0.39, "s_electrons_gained_in_r²SCAN": 0.06, "in_the_perfect_film_in_r²SCAN": {"C_Q_MHz": -22.7, "η": 0.83}, "C_Q_MHz": {"r²SCAN": -18.6, "LAK": -19.8, "HSE06": -20.1}, "η": {"r²SCAN": 0.74, "LAK": 0.7, "HSE06": 0.7}}], "other_atoms_within_4_Å": {"columns": "the atom (and its neighbours), its distance from the defect in Å, C_Q in MHz in the perfect film in r²SCAN, the same here in r²SCAN, LAK and HSE06, and η here in r²SCAN", "rows": ["In 6 (5 O, was 6 O) 2.21 273 -275 -273 -292 0.61", "Ga 26 (4 O, was 5 O) 2.38 15.4 33.0 33.1 33.8 0.14", "O 148 (GaZn3) 2.57 2.51 -2.39 -2.32 -2.46 0.97", "Zn 68 (4 O) 2.75 31.7 28.8 29.2 29.1 0.28", "O 116 (InGaZn2) 2.84 4.81 -4.94 -4.68 5.16 1.00", "O 81 (InGaZn) 2.90 5.27 5.56 5.29 5.67 0.30", "O 109 (GaZn3) 3.05 3.11 3.64 3.46 3.72 0.78", "O 114 (Zn4) 3.11 1.77 2.92 2.83 2.91 0.21", "O 75 (GaZn3) 3.12 -2.92 -3.22 -3.09 -3.35 0.52", "O 98 (InGa2) 3.25 4.83 4.99 4.62 5.22 0.42", "O 96 (InGaZn) 3.48 3.38 3.28 3.09 3.45 0.04", "Zn 65 (4 O) 3.50 10.8 12.8 13.0 13.0 0.66", "O 137 (Ga3) 3.57 3.71 4.48 4.29 4.65 0.75", "O 117 (Ga2Zn2) 3.73 3.64 4.39 4.23 4.51 0.40", "Zn 62 (4 O) 3.73 22.5 19.9 20.4 20.4 0.48", "Zn 41 (4 O) 3.73 19.9 21.1 21.5 21.5 0.44", "O 76 (Ga2Zn) 3.94 5.14 4.51 4.31 4.65 0.81"]}, "run_times": ["r²SCAN ground state, with core levels and field gradients, in VASP, 2 runs (153 to 154 atoms): 549 to 779 s each on 16 vCPUs (AMD EPYC).", "LAK ground state, with core levels and field gradients, in VASP (153 atoms): 378 s on 16 vCPUs (AMD EPYC).", "HSE06 ground state, with core levels and field gradients, in VASP (153 atoms): 2,276 s on 16 vCPUs (AMD EPYC)."]}